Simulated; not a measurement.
{"formula": "KCdAu3(CN)6", "space_group": "P312", "property": "electric field gradients and quadrupole couplings", "method": {"name": "r²SCAN", "program": "dft", "known_error": "These runs use's own PAW data, which differ from the ground state's."}, "notes": ["The gradients are for atoms at rest. Vzz is the tensor's principal value of largest size. A coupling is the size of eQVzz/h, for the isotope's tabulated quadrupole moment Q (Stone, IAEA, INDC(NDS)-0833, 2021).", "Spin–orbit coupling is left out, which can move the gradients at and beside Au. In our tests it moved some heavy elements' by next to nothing, and Bi's in Bi₂Se₃ by over half.", "The remaining notes are on the crystal's structure and ground state.", "The gap in r²SCAN is typically 20 to 30% too narrow, by our tests.", "With spin–orbit coupling a gap in r²SCAN is usually too narrow, so it needn't be nearer the real one than the gap without."], "values": {"sites": {"K": {"Vzz_1e21_V_per_m2": 0.63, "asymmetry": 0.0, "isotope": "39K", "quadrupole_coupling_size_MHz": 0.919, "highest_NQR_line_MHz": 0.46}, "Cd": {"Vzz_1e21_V_per_m2": -1.03, "asymmetry": 0.0}, "Au": {"Vzz_1e21_V_per_m2": -86.3, "asymmetry": 0.06, "Vzz_axis": "towards a neighbouring C", "isotope": "197Au", "quadrupole_coupling_size_MHz": 1141, "highest_NQR_line_MHz": 571}, "C": {"Vzz_1e21_V_per_m2": -6.09, "asymmetry": 0.05}, "N": {"Vzz_1e21_V_per_m2": -6.5, "asymmetry": 0.04, "isotope": "14N", "quadrupole_coupling_size_MHz": 3.21, "highest_NQR_line_MHz": 2.44}}}, "structure": {"cell": {"a": 6.833, "c": 8.27}, "sites": [["K", "1a", 0, 0, 0], ["Cd", "1c", "1/3", "2/3", 0], ["Au", "3k", 0.8296, 0.1704, 0.5], ["C", "6l", 0.3366, 0.0257, 0.2921], ["N", "6l", 0.0633, 0.392, 0.1707]], "relaxed_in": "r²SCAN", "starting_structure": "a measured one from the Crystallography Open Database"}, "ground_state": {"method": "r²SCAN", "program": "dft", "energy_above_hull_meV_per_atom": 248, "magnetic_order": "none"}, "notes_on_the_results": {"notes": ["Among the atoms of Au, Vzz lies along 3 different directions.", "By Löwdin's projections in the DFT code, Au's d orbitals hold 9.49 electrons, and dxy + dx²−y² − (dxz + dyz)/2 − dz² is +0.38, with z along the axis of Vzz. These counts move charge from anions to cations, so they compare only between sites with like neighbours, and to about 0.03 electron. A positive imbalance makes Vzz more positive, but uneven p orbitals, which aren't counted, often outweigh it.", "The gradient at Au is less sure than the known error says. Those of linear gold(I) were 11 to 38% too small, and those of square-planar gold(III) up to 1.9 mm/s off, most of all where the measured one is near zero."]}, "run_times": {"this_property": ["r²SCAN single point with electric field gradients (17 atoms, 150 k-points): 32 s on 4 vCPUs (Intel Xeon).", "r²SCAN single point (17 atoms, 150 k-points): 30 s on 4 vCPUs (AMD EPYC).", "Together these used 4.1 vCPU-minutes."]}}